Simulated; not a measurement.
{"material": "AlN with Zn on 16.7% of the cation sites and Zr on 16.7% of the cation sites, as a (0001) film at -3% biaxial strain", "series": ["AlN with 8 X on cation sites and 8 Zr on cation sites, in a cell of 48 formula units, as a film at -3% strain: the element X changes", "AlN with 8 Zn on cation sites and 8 X on cation sites, in a cell of 48 formula units, as a film at -3% strain: the element X changes", "AlN with n Zn on cation sites and n Zr on cation sites, in a cell of 48 formula units, as a film at -3% strain: the number n changes", "AlN with 8 Zn on cation sites and 8 Zr on cation sites, in a cell of 48 formula units, as a film: the strain changes"], "method": "Plane-wave PAW DFT in our DFT code, with static nuclei, in a neutral periodic cell of 48 formula units, Al32Zn8Zr8N48. Structures were searched with the learned potential PET-MAD, which also proposed the steps, and relaxed on r²SCAN+rVV10's forces at the k-point (¼, ¼, ¼). Values in r²SCAN, PBEsol and LDA are each relaxed again in that functional, on its own lattice, and HSE06's are single points on the r²SCAN+rVV10 structures. Energies, gaps and charges are taken on four k-points that include Γ, after a search for lower electronic states, which also tries spin in the main method, and in the others if the gap is narrow. A gap is between the last filled and the first empty level there, a defect's included. The smooth cutoff is centred at 570 eV, or 510 eV in HSE06. The film is a bulk cell with no surfaces, whose plane is held at this strain from the same composition's stress-free wurtzite phase (positive is tensile). Its height is free. The cations are in one fixed quasi-random arrangement. VASP 6.6.1 repeated the r²SCAN+rVV10 points at (¼, ¼, ¼) and 600 eV. Coordinations are Hoppe's effective ones, with their weighted bond lengths. The dopants' and vacancies' sites aren't searched again in the reversed state, so it can differ in energy. Uniform reversal is a climbing elastic band on which the columns of atoms along c are held in step. The atoms are otherwise free. A barrier is its top over the starting state. That top wasn't tested for a second unstable direction, so a lower way may lie beside it. The polarisation is half the charge that a reversal moves along c, by Berry phases. Those phases, and the images' and the reversed state's energies, are at (¼, ¼, ¼). The steepest slope is the field along c at which the band's own path would run downhill throughout. Nothing is relaxed in a field, so it only estimates the intrinsic coercive field. Real films switch by nuclei and moving walls, at lower fields. The free path holds no atoms, and its barrier depends on the cell's size. It was searched with PET-MAD, on which its way between the saddles rests. The other methods have only the saddle that is highest in the main one.", "known_errors": ["The checks against measurements give mean differences, for r²SCAN+rVV10 unless another method is named. Our marks were set beforehand. A value's is in brackets, and changes between compositions or stresses have to be within 50% of their size, with 80% going the right way.", "The polarisation, against the remanent one of AlScN, AlBN, AlYN, AlGdN, GaScN and ZnMgO films: 7% off on 15 values (mark 10%); the changes are 37% off; 6 of 6 go the right way. This met our marks.", "The steepest slope of a uniform reversal's energy against its polarisation, in stress-free cells, against alloy films' coercive fields: 4.0 times as large on 9 values (mark 50%). This missed our marks. In clamped AlScN it's 6 times. Films switch by nuclei and moving walls.", "That slope's relative changes, against those of coercive fields: the changes are 39% off; 12 of 14 go the right way. This met our marks.", "Barriers have no measured values. Other dopants weren't checked, nor the effects of vacancies.", "VASP's r²SCAN+rVV10 differs by 1% on 6 barriers (of 228 meV per formula unit on average).", "In undoped crystals, on 24 barriers (of 409 meV per formula unit on average), the differences from the RPA are 3% for r²SCAN+rVV10, 4% for r²SCAN, 8% for PBEsol, 4% for LDA and 2% for HSE06.", "The free path is searched twice, the second time harder, and the lower sound one is kept. ", "Our DFT code warns that the Berry phases' mesh is coarse, but 2×2×4 k-points changed 7 polarisations by 0.2% at most.", "Another quasi-random arrangement of the dopants changed 12 uniform barriers by 4% on average, and 19 meV per formula unit at most."], "starting_state": {"r²SCAN+rVV10": {"a_A": 3.124, "c_A": 5.192, "c_over_a": 1.662, "mean_u": 0.3756, "least_and_most_buckling_of_a_column_A": [0.44, 0.74], "volume_per_cation_site_A3": 21.94, "by_element": {"Al": {"coordination": 4.0, "bond_A": 1.876, "bader_charge_e": 2.5}, "Zn": {"coordination": 3.9, "bond_A": 2.01, "bader_charge_e": 1.08}, "Zr": {"coordination": 3.9, "bond_A": 2.042, "bader_charge_e": 2.27}, "N": {"coordination": 3.8, "bond_A": 1.914, "bader_charge_e": -2.23}}, "mean_stress_in_the_plane_GPa": -11.3}, "gap_eV": {"r²SCAN+rVV10": 2.04, "HSE06": 2.81}}, "uniform_reversal": {"by the layered hexagonal structure": {"motion": "Each buckled layer flattens, and buckles the other way.", "barrier_meV_per_formula_unit": {"r²SCAN+rVV10": 509.5, "r²SCAN": 505.5, "PBEsol": 473.2, "LDA": 487.5, "HSE06": 505.0, "r²SCAN+rVV10 in VASP": 513.2}, "polarisation_uC_per_cm2": {"r²SCAN+rVV10": 135.9, "r²SCAN": 135.5, "PBEsol": 135.4, "LDA": 137.5}, "steepest_slope_as_a_field_there_and_back_MV_per_cm": {"r²SCAN+rVV10": [43.7, 43.0], "r²SCAN": [44.0, 43.0], "PBEsol": [39.4, 38.8], "LDA": [40.8, 39.7]}, "reversed_state's_energy_meV_per_formula_unit": {"r²SCAN+rVV10": -7.5, "r²SCAN": -7.5, "PBEsol": -7.1, "LDA": -7.3}, "r²SCAN+rVV10": {"anions'_mean_travel_against_the_cations_A": 1.293, "effective_charge_of_an_anion_over_that_travel_e": -2.88, "images": {"charge_switched_uC_per_cm2": [0.0, 2.1, 9.1, 29.1, 60.0, 96.6, 134.2, 169.9, 205.7, 239.5, 262.2, 270.0, 271.9], "energy_meV_per_formula_unit": [0.0, 9.5, 48.2, 154.1, 327.1, 465.4, 509.3, 469.4, 342.5, 159.5, 40.4, 1.5, -7.5], "largest_force_left_eV_per_A": 0.08}}, "top": {"r²SCAN+rVV10": {"a_A": 3.124, "c_A": 5.02, "c_over_a": 1.607, "mean_u": 0.4985, "least_and_most_buckling_of_a_column_A": [-0.02, 0.02], "volume_per_cation_site_A3": 21.21, "by_element": {"Al": {"coordination": 3.3, "bond_A": 1.796, "bader_charge_e": 2.5}, "Zn": {"coordination": 3.2, "bond_A": 1.907, "bader_charge_e": 1.05}, "Zr": {"coordination": 3.9, "bond_A": 2.027, "bader_charge_e": 2.29}, "N": {"coordination": 3.2, "bond_A": 1.837, "bader_charge_e": -2.23}}, "mean_stress_in_the_plane_GPa": -32.3}, "gap_eV": {"r²SCAN+rVV10": 2.05, "HSE06": 2.81}}}}, "lowest_free_path_found": {"search": "PET-MAD relaxed 10 paths, towards 1 reversed state. The one that was kept, by its r²SCAN+rVV10 top, began as the route by the layered hexagonal structure, taken by single columns. It has 20 high summits in PET-MAD, of which r²SCAN+rVV10 refined 1.", "barrier_meV_per_formula_unit": {"r²SCAN+rVV10": 64.0, "r²SCAN": 59.7, "PBEsol": 62.2, "LDA": 64.4, "HSE06": 58.2, "r²SCAN+rVV10 in VASP": 64.4}, "r²SCAN+rVV10": {"barrier_eV_per_cell": 3.07, "barrier_over_the_lowest_uniform_one": 0.13, "columns_at_the_top": {"under a fifth of the way": 7, "on their way": 1, "over four fifths of the way": 16}}, "top": {"r²SCAN+rVV10": {"a_A": 3.124, "c_A": 5.302, "c_over_a": 1.697, "mean_u": 0.5442, "least_and_most_buckling_of_a_column_A": [-0.79, 0.76], "volume_per_cation_site_A3": 22.4, "by_element": {"Al": {"coordination": 3.9, "bond_A": 1.868, "bader_charge_e": 2.5}, "Zn": {"coordination": 3.9, "bond_A": 2.008, "bader_charge_e": 1.08}, "Zr": {"coordination": 4.0, "bond_A": 2.054, "bader_charge_e": 2.3}, "N": {"coordination": 3.8, "bond_A": 1.909, "bader_charge_e": -2.23}}, "mean_stress_in_the_plane_GPa": -10.7}, "gap_eV": {"r²SCAN+rVV10": 2.5, "HSE06": 3.31}}}, "changes": {"from": "AlN with Zn on 16.7% of the cation sites and Zr on 16.7% of the cation sites, as a (0001) film at 0% biaxial strain", "the barrier to uniform reversal by the layered hexagonal structure, in meV per formula unit": {"r²SCAN+rVV10": 196.3, "r²SCAN": 187.8, "PBEsol": 195.9, "LDA": 203.8, "HSE06": 193.9, "methods_agree_on_the_sign": "yes"}, "the barrier on the lowest free path found, in meV per formula unit": {"r²SCAN+rVV10": -9.3, "r²SCAN": -11.4, "PBEsol": -6.7, "LDA": -6.1, "HSE06": -12.9, "methods_agree_on_the_sign": "yes"}, "the polarisation that reverses by the layered hexagonal structure, in μC/cm²": {"r²SCAN+rVV10": 16.9, "r²SCAN": 16.5, "PBEsol": 17.6, "LDA": 18.3, "methods_agree_on_the_sign": "yes"}}, "r²SCAN+rVV10_structure_at_the_top_by_the_layered_hexagonal_structure": {"cell_A": [[9.372, 0.0, 0.0], [0.0, 10.821, 0.0], [0.0, 0.0, 10.04]], "fractional_positions": {"Al": "0.9850 0.0217 0.0029; 0.1621 0.2384 0.9292; 0.9951 0.1691 0.2483; 0.9750 0.0013 0.4430; 0.1557 0.2451 0.5065; 0.9859 0.1611 0.6946; 0.1645 0.4145 0.7116; 0.0176 0.6969 0.1562; 0.1613 0.9320 0.2559; 0.9953 0.5008 0.4610; 0.0069 0.6770 0.7536; 0.1494 0.9341 0.6841; 0.3244 0.1795 0.2432; 0.5045 0.3974 0.2252; 0.5005 0.2438 0.5018; 0.3463 0.4878 0.9630; 0.5138 0.7349 0.9443; 0.4930 0.9247 0.2687; 0.5096 0.7432 0.4960; 0.4904 0.9145 0.6878; 0.8240 0.2436 0.9601; 0.6560 0.1556 0.2534; 0.6686 0.9889 0.4844; 0.8244 0.2511 0.4794; 0.6687 0.1555 0.6943; 0.8438 0.4162 0.7173; 0.6714 0.4977 0.9367; 0.8221 0.9247 0.1870; 0.6763 0.5006 0.4980; 0.8363 0.7510 0.4889; 0.6806 0.6702 0.7233; 0.8261 0.9228 0.7625", "Zn": "0.1575 0.4117 0.2130; 0.3375 0.0122 0.0313; 0.3315 0.0181 0.4562; 0.3239 0.1433 0.7157; 0.5052 0.4139 0.7152; 0.3365 0.6579 0.7156; 0.6273 0.9834 0.9701; 0.8456 0.7562 0.9499", "Zr": "0.0186 0.5014 0.9627; 0.2374 0.8120 0.9184; 0.1678 0.7501 0.4849; 0.4946 0.2392 0.9311; 0.3392 0.6621 0.2045; 0.3371 0.4793 0.4646; 0.8401 0.4127 0.2157; 0.6831 0.6738 0.2142", "N": "0.9885 0.0064 0.2254; 0.1521 0.2464 0.2259; 0.9890 0.1641 0.4779; 0.1398 0.4100 0.5038; 0.9849 0.0013 0.7187; 0.1526 0.2436 0.7081; 0.9919 0.1805 0.9638; 0.1918 0.4042 0.9195; 0.0113 0.5296 0.1813; 0.1734 0.7733 0.2081; 0.9911 0.6601 0.4613; 0.1490 0.9325 0.4532; 0.9998 0.5076 0.7414; 0.1634 0.7615 0.6940; 0.0391 0.6898 0.9476; 0.1479 0.9501 0.9847; 0.3309 0.0096 0.2442; 0.5008 0.2375 0.2202; 0.3275 0.1942 0.4549; 0.5308 0.4027 0.4607; 0.3210 0.9714 0.7412; 0.5006 0.2366 0.7116; 0.3158 0.1780 0.0024; 0.5132 0.4191 0.9761; 0.3392 0.4773 0.2401; 0.5077 0.7664 0.2310; 0.3518 0.6637 0.4377; 0.4951 0.9100 0.4848; 0.3314 0.4913 0.6840; 0.5120 0.7458 0.7081; 0.3529 0.6482 0.9859; 0.4600 0.8865 0.9697; 0.6620 0.9934 0.2498; 0.8221 0.2333 0.2418; 0.6635 0.1574 0.4826; 0.8350 0.4171 0.4535; 0.6615 0.9907 0.7031; 0.8259 0.2545 0.6956; 0.6735 0.1520 0.9625; 0.8272 0.4087 0.9767; 0.6569 0.4921 0.2142; 0.8610 0.7659 0.2203; 0.6745 0.6631 0.4647; 0.8289 0.9090 0.4696; 0.6825 0.5041 0.7184; 0.8412 0.7565 0.7188; 0.6784 0.6594 0.9714; 0.8262 0.9285 0.9777"}}, "run_times": ["one route's r²SCAN+rVV10 relaxations and elastic bands in our DFT code, with starts and steps from PET-MAD (96 atoms): 1,867 s on 8 vCPUs (AMD EPYC 9755).", "a search for paths with PET-MAD, and its r²SCAN+rVV10 saddles in our DFT code, 2 runs (96 atoms): 3,120 to 7,541 s each on 16 vCPUs (AMD EPYC 9755, Intel Xeon 6975P-C).", "r²SCAN+rVV10 single points in our DFT code, with a search for lower electronic states and Bader charges (96 atoms): 461 s on 8 vCPUs (AMD EPYC 9755).", "the phases, bands and saddle relaxed again in r²SCAN, in our DFT code, with steps from PET-MAD (96 atoms): 872 s on 8 vCPUs (AMD EPYC 9755).", "r²SCAN single points in our DFT code, with a search for lower electronic states (96 atoms): 251 s on 8 vCPUs (AMD EPYC 9755).", "the phases, bands and saddle relaxed again in PBEsol, in our DFT code, with steps from PET-MAD (96 atoms): 646 s on 8 vCPUs (AMD EPYC 9755).", "PBEsol single points in our DFT code, with a search for lower electronic states (96 atoms): 50 s on 8 vCPUs (AMD EPYC 9755).", "the phases, bands and saddle relaxed again in LDA, in our DFT code, with steps from PET-MAD (96 atoms): 652 s on 8 vCPUs (AMD EPYC 9755).", "LDA single points in our DFT code, with a search for lower electronic states (96 atoms): 46 s on 8 vCPUs (AMD EPYC 9755).", "HSE06 single points in our DFT code, with a search for lower electronic states (96 atoms): 27 s on one H100.", "r²SCAN+rVV10 single points in our DFT code, with a search for lower electronic states and Berry phases (96 atoms): 475 s on 8 vCPUs (AMD EPYC 9755).", "r²SCAN single points in our DFT code, with a search for lower electronic states and Berry phases (96 atoms): 440 s on 8 vCPUs (AMD EPYC 9755).", "PBEsol single points in our DFT code, with a search for lower electronic states and Berry phases (96 atoms): 131 s on 8 vCPUs (AMD EPYC 9755).", "LDA single points in our DFT code, with a search for lower electronic states and Berry phases (96 atoms): 118 s on 8 vCPUs (AMD EPYC 9755)."]}